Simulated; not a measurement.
{"formula": "RbLiPuCl6", "space_group": "P-31c", "property": "magnetic ground state among collinear orders", "method": {"name": "r²SCAN+U (U = 1 eV on Pu)", "program": "dft", "known_error": "Our tests don't give its error for the magnetic order of a compound of Np or Pu, and it can choose the wrong order, or give one to a crystal that really has none."}, "notes": ["The moments are spins alone, and a site's is that within a sphere whose radius is about 0.4 of its atom's shortest bond.", "The values with spin–orbit coupling rest on a further run, with no atom moved and the spins started along c. All the others leave it out. A small change in an actinide's spin doesn't show that the coupling matters little.", "The moments on plutonium are the spins alone, without the orbital moment, which opposes the spin and is usually as large or larger. The real moments on plutonium, and their order, may be quite different, or they may vanish."], "caution": "Some of these results are doubtful; see the notes after them.", "values": {"magnetic_order": "ferromagnetic", "kind_of_order_is_decided_in_this_method": false, "net_moment_μB_per_formula_unit": 4.0, "magnetisation_T": 0.16, "site_moments_μB": {"Pu": 3.86}, "with_spin_orbit": {"sizes_of_spin_moments_μB": {"Pu": 3.68}, "net_spin_moment_μB_per_formula_unit": 3.86}, "without_it_on_the_same_k_points": {"sizes_of_spin_moments_μB": {"Pu": 3.86}, "net_spin_moment_μB_per_formula_unit": 4.0}, "list_of_orders": [{"order": "parallel spins", "energy_meV_per_magnetic_atom": 0}, {"order": "spins opposed in none of the Pu–Pu pairs at 6.70 Å and half at 8.27 Å", "energy_meV_per_magnetic_atom": 0.0}, {"order": "spins opposed in none of the Pu–Pu pairs at 6.70 Å and all at 8.27 Å", "energy_meV_per_magnetic_atom": 0.0}, {"order": "spins opposed in half of the Pu–Pu pairs at 6.70 Å and none at 8.27 Å", "energy_meV_per_magnetic_atom": 0.3}, {"order": "spins opposed in all of the Pu–Pu pairs at 6.70 Å and none at 8.27 Å", "energy_meV_per_magnetic_atom": 0.3}]}, "structure": {"cell": {"a": 6.748, "c": 14.6}, "sites": [["Rb", "2b", 0, 0, 0], ["Li", "2c", "1/3", "2/3", 0.25], ["Pu", "2d", "2/3", "1/3", 0.25], ["Cl", "12i", -0.0023, 0.3655, 0.6494]], "relaxed_in": "r²SCAN+U (U = 1 eV on Pu)", "starting_structure": "a calculated one from the Alexandria database"}, "ground_state": {"method": "r²SCAN+U", "program": "dft", "energy_above_hull_meV_per_atom": 1}, "notes_on_the_results": {"notes": ["By their coarse meshes of k-points, the list's energies can be several meV off.", "The lowest orders that were compared lie within 1 meV per magnetic atom of each other, so in this method the crystal would order only below about 10 K, if at all, unless other pairs of spins couple more strongly.", "The magnetic order is undecided, since the lowest states are too close to rank with confidence. One of them has opposed spins and no net moment, and the values are for another.", "This is the lowest state found from nine collinear starts. The list's distances and energies, per Pu, are from rougher runs with fewer k-points, on the structure relaxed from parallel spins. In the rougher runs, an opposed order at +0.3 meV per Pu has a gap in r²SCAN+U that is 0.13 eV wider than parallel spins'. The list leaves out further states, from +0.3 up.", "An order of the f orbitals strains the crystal by up to 1.3% and shifts atoms by up to 0.06 Å, which is averaged out in the structure that is given.", "The electrons with a U may settle in several states, and this is the lowest that a search found in this cell. The orbitals with a U have less symmetry than the starting structure, and the atoms were free to follow. An order of f orbitals can distort a crystal far more here than it really does. A run that starts from free atoms' orbitals, with high parallel spins, ends instead in another insulating state. That lies 27 meV per atom above the lowest state that a search of the orbitals finds, with both on a starting guess that a learned potential had relaxed and DFT hadn't."]}}